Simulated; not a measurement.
{"formula": "Cs2Li2PaS4", "space_group": "C2/m", "property": "magnetic ground state among collinear orders", "method": {"name": "r²SCAN+rVV10", "program": "dft", "known_error": "On compounds of Ce, Yb and the actinides in our tests, it told rightly whether a magnet has a net moment or is an antiferromagnet in 29 of 41, and gave moments to 30 of 43 that have no magnetic order. Its competing phases and elements may have used any of our builds. Put on one zero, their energies agreed within 0.13 meV per atom in nine of ten, but about one magnetic run in fifty ended in another state."}, "notes": ["The moments are spins alone, and a site's is that within a sphere whose radius is about 0.4 of its atom's shortest bond.", "The values with spin–orbit coupling rest on a further run, with no atom moved and the spins started along c. All the others leave it out.", "Few compounds of Pa have been made, so a missing competing phase is likelier than usual.", "A partly filled 5f shell has several states in r²SCAN, and a calculation can end in one that is up to 0.1 eV per atom above the lowest, with another gap and another ranking of the magnetic orders.", "The moments on protactinium are the spins alone, without the orbital moment, which opposes the spin and is usually as large or larger. The real moments on protactinium, and their order, may be quite different, or they may vanish.", "The fillings of the 5f orbitals in these states weren't compared, so some of the difference between them may not be a coupling of the spins.", "r²SCAN puts the filled 5f levels of protactinium too high and the empty ones too low, so the real gap may be much wider than r²SCAN's.", "With spin–orbit coupling a gap in r²SCAN+rVV10 is usually too narrow, so it needn't be nearer the real one than the gap without."], "caution": "Some of these results are doubtful; see the notes after them.", "values": {"magnetic_order": "antiferromagnetic", "kind_of_order_is_decided_in_this_method": true, "net_moment_μB_per_formula_unit": 0.0, "site_moments_μB": {"Pa": [0.93, -0.93]}, "with_spin_orbit": {"sizes_of_spin_moments_μB": {"Pa": 0.85}}, "without_it_on_the_same_k_points": {"sizes_of_spin_moments_μB": {"Pa": 0.93}}, "list_of_orders": [{"order": "the ground state's order (spins opposed in all of the Pa–Pa pairs at 4.10 Å, half at 7.81 Å and all at 7.98 Å)", "energy_meV_per_magnetic_atom": -117}, {"order": "spins opposed in all of the Pa–Pa pairs at 4.10 Å, half at 7.81 Å and half at 7.98 Å", "energy_meV_per_magnetic_atom": -117}, {"order": "spins opposed in all of the Pa–Pa pairs at 4.10 Å, half at 7.81 Å and none at 7.98 Å", "energy_meV_per_magnetic_atom": -117}, {"order": "spins opposed in none of the Pa–Pa pairs at 4.10 Å, none at 7.81 Å and all at 7.98 Å", "energy_meV_per_magnetic_atom": -2.7}, {"order": "parallel spins", "energy_meV_per_magnetic_atom": 0}]}, "structure": {"cell": {"a": 15.098, "b": 4.176, "c": 7.917, "beta": 108.68}, "sites": [["Cs", "4i", 0.1409, 0, 0.563], ["Li", "4i", 0.3185, 0, 0.0141], ["Pa", "2a", 0, 0, 0], ["S", "4i", 0.1901, 0, 0.1455], ["S", "4i", 0.4813, 0, 0.2182]], "relaxed_in": "r²SCAN+rVV10", "starting_structure": "a calculated one from the Alexandria database"}, "ground_state": {"method": "r²SCAN+rVV10", "program": "dft", "energy_above_hull_meV_per_atom": 0}, "notes_on_the_results": {"notes": ["By their coarse meshes of k-points, the list's energies can be several meV off.", "Spins are opposed in all of the Pa–Pa pairs at 4.18 Å. The spins form alternating (1 1 −1) layers, 3.7 Å apart.", "This is the lowest state found from eight collinear starts. The list's distances and energies, per Pa, are from rougher runs with fewer k-points, on the structure relaxed from parallel spins. With the two compared states relaxed and with the full k-points, this state lies 141 meV per Pa below parallel spins. The list leaves out further states, from −2.4 up. In the list, the states at −2.7 and 0 are metals."]}}